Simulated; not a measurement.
{"formula": "Ca10Ge16B6O51", "space_group": "Pba2", "property": "the band gap in LAK, TASK, mTASK or HLE17, semilocal stand-ins for a hybrid", "method": {"name": "a meta-GGA made for gaps, starting from the crystal as relaxed in r²SCAN", "program": "VASP 6.6.1", "settings": {"functional": "mTASK"}, "run_in": "mTASK", "in_general": "Each meta-GGA is self-consistent on the ground state's structure and magnetic order, without spin–orbit coupling. Against measured gaps, our mean signed errors for s–p semiconductors and for insulators over 4.5 eV were: TASK +0.1 and −0.5 eV, mTASK +0.4 and +0.5, LAK −0.2 and −2.4, HLE17 −0.3 and −1.7, and r²SCAN −0.6 and −2.5. All were low for oxides with empty d shells, and TASK averaged −0.7 in oxides and fluorides. VASP gives the levels, and our own scripts find the band edges. Any check in GPAW calls Libxc through a wrapper of our own for LAK and HLE17, and makes some of its PAW files afresh."}, "structure": {"cell": {"a": 15.12, "b": 26.385, "c": 4.721}, "sites": [["Ca", "4c", 0.0071, 0.0991, 0], ["Ca", "4c", 0.1159, 0.7957, 0.0122], ["Ca", "4c", 0.1384, 0.6462, 0.9993], ["Ca", "4c", 0.1466, 0.2234, 0.0136], ["Ca", "4c", 0.2451, 0.9244, 0.0307], ["Ge", "4c", 0.0091, 0.7155, 0.5129], ["Ge", "4c", 0.0412, 0.4224, 0.5204], ["Ge", "4c", 0.0808, 0.3461, 0.0206], ["Ge", "4c", 0.1073, 0.9941, 0.5119], ["Ge", "4c", 0.1468, 0.5252, 0.5167], ["Ge", "4c", 0.1887, 0.1296, 0.5192], ["Ge", "4c", 0.2154, 0.0493, 0.019], ["Ge", "4c", 0.215, 0.3231, 0.5248], ["B", "4c", 0.0197, 0.1781, 0.4808], ["B", "4c", 0.1236, 0.8811, 0.4903], ["B", "4c", 0.2006, 0.7228, 0.5509], ["O", "2a", 0, 0, 0.6757], ["O", "4c", 0.0022, 0.3822, 0.7898], ["O", "4c", 0.0058, 0.2283, 0.3249], ["O", "4c", 0.0173, 0.6681, 0.2546], ["O", "4c", 0.0251, 0.1812, 0.7741], ["O", "4c", 0.0499, 0.854, 0.3614], ["O", "4c", 0.0566, 0.5559, 0.3547], ["O", "4c", 0.0677, 0.2888, 0.7874], ["O", "4c", 0.103, 0.1583, 0.3313], ["O", "4c", 0.1065, 0.4699, 0.6842], ["O", "4c", 0.1114, 0.4008, 0.2497], ["O", "4c", 0.1109, 0.7183, 0.6966], ["O", "4c", 0.1117, 0.0411, 0.2482], ["O", "4c", 0.1162, 0.9348, 0.3444], ["O", "4c", 0.1289, 0.8821, 0.7835], ["O", "4c", 0.1449, 0.0914, 0.7883], ["O", "4c", 0.1471, 0.3015, 0.2518], ["O", "4c", 0.1767, 0.3638, 0.7899], ["O", "4c", 0.1845, 0.9938, 0.7897], ["O", "4c", 0.187, 0.5652, 0.7856], ["O", "4c", 0.2006, 0.7225, 0.2592], ["O", "4c", 0.2034, 0.8575, 0.3413], ["O", "4c", 0.2208, 0.5045, 0.2513], ["O", "4c", 0.239, 0.7698, 0.6969], ["O", "4c", 0.2455, 0.6034, 0.2514], ["O", "4c", 0.2477, 0.1783, 0.6942]], "relaxed_in": "r²SCAN", "starting_structure": "a measured one from the Crystallography Open Database"}, "values": {"band_gap_in_mTASK_in_eV": 5.02, "excess_of_the_least_direct_gap_over_the_band_gap_in_mTASK_in_eV": 0.05}, "notes_on_the_results": {"notes": ["Band gap in mTASK, by VASP, on the structure that r²SCAN gave: 5.02 eV, indirect, from the zone-boundary point k = (0, 0, 0.5) to Γ. The least direct gap is 5.08 eV, at Γ. Here k is in the reciprocal axes of the conventional cell.", "Band gap in r²SCAN itself, by our DFT code in the ground state: 3.81 eV, indirect, from the zone-boundary point k = (0, 0, 0.5) to Γ."]}, "run_times": {"this_calculation": ["VASP, mTASK ground state and band-edge search (166 atoms, 8 k-points): 9.8 h on 60 vCPUs (Intel Xeon)."]}}